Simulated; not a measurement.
{"formula": "LaMnC2", "space_group": "Amm2", "property": "Bader charges", "method": {"name": "r²SCAN, with Bader's analysis of the density", "program": "our DFT code", "known_error": "In our tests on over 100 crystals, our DFT code's and VASP's mean charges of an element differed by 0.01 e in the median, and by about 0.3 e at most, in perchlorates, where our DFT code's match a calculation with all the electrons."}, "notes": ["A Bader charge is not an oxidation state: in a salt it's usually smaller, and in an alloy it also counts how the atoms share the space.", "Our own script averages the atoms' charges, and gives any maximum of the density on a bond between two like atoms of a non-metal or metalloid to those atoms.", "Electrons between the atoms, as in an electride, count as an atom's unless the density has a maximum there.", "The remaining notes are on the crystal's structure and ground state.", "r²SCAN can give a metal moments that are too large, or that the real one lacks, and can choose the wrong order."], "values": {"mean_charges_e": {"La": 1.61, "Mn": 0.62, "C": -1.11}, "mean_basin_volumes_Å3": {"La": 20.4, "Mn": 13.5, "C": 12.3}}, "structure": {"cell": {"a": 4.009, "b": 4.7, "c": 6.217}, "sites": [["La", "2a", 0, 0, 0], ["Mn", "2b", 0.5, 0, 0.4052], ["C", "4e", 0.5, 0.1495, 0.7148]], "relaxed_in": "r²SCAN", "starting_structure": "a calculated one from the Alexandria database"}, "ground_state": {"method": "r²SCAN", "program": "our DFT code", "energy_above_hull_meV_per_atom": 4, "magnetic_order": "ferromagnetic"}, "run_times": {"this_property": ["Our DFT code, r²SCAN single point with Bader charges (4 atoms, 4,032 k-points, spin-polarised): 28 s on 16 vCPUs (AMD EPYC)."]}}